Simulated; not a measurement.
{"formula": "Ag2CuPS4", "space_group": "I-4", "property": "relaxed structure and formation energy", "method": {"name": "r²SCAN", "program": "dft", "known_error": "On compounds other than oxides and halides in our tests, it missed measured formation enthalpies by 0.06 eV per atom and volumes by 1.6% on average. Its competing phases and elements may have used any of our builds. Put on one zero, their energies agreed within 0.13 meV per atom in nine of ten, but about one magnetic run in fifty ended in another state."}, "notes": ["A learned potential took the relaxation's first steps, and DFT finished it. No distortion of lower symmetry was looked for, except any that an order of spins or orbitals brings, so the crystal may be unstable against one.", "The hull is built from a list of measured and predicted phases of these elements, in the same method. Most of those were relaxed by a learned potential and then loosely by DFT, which in a few left the potential's cell as it was.", "In our tests the cohesive energies of 22 transition metals missed by 0.4 eV per atom on average, and a compound carries its elements' errors in proportion.", "A label such as Ag1 counts that element's sites, in the structure's order.", "The formation energy is relative to fcc Ag, fcc Cu, black P (measured enthalpies usually start from red P or else from white P, which lies higher) and orthorhombic S₈.", "Our list of phases has no other structure of this formula, so none was compared.", "r²SCAN puts Cu's and Ag's filled d levels too high, so such a compound's gap is typically 0.6 to 1.1 eV too narrow, and can close."], "structure": {"cell": {"a": 5.645, "c": 10.004}, "sites": [["Ag", "2a", 0, 0, 0], ["Ag", "2c", 0, 0.5, 0.25], ["Cu", "2b", 0, 0, 0.5], ["P", "2d", 0, 0.5, 0.75], ["S", "8g", 0.1927, 0.27, 0.6307]], "relaxed_in": "r²SCAN", "before_relaxation": {"source": "a calculated one from the Alexandria database", "space_group": "I-4", "cell": {"a": 5.667, "c": 10.195}, "sites": [["Ag", "2a", 0, 0, 0], ["Ag", "2c", 0, 0.5, 0.25], ["Cu", "2b", 0, 0, 0.5], ["P", "2d", 0, 0.5, 0.75], ["S", "8g", 0.1932, 0.27, 0.6312]]}}, "values": {"formation_energy_eV_per_atom": -0.295, "energy_above_hull_meV_per_atom": 7, "cohesive_energy_eV_per_atom": 3.4, "band_gap_eV": 1.51, "gap_is_direct": false, "least_direct_gap_eV": 1.61, "density_g_per_cm3": 4.57, "volume_Å3_per_atom": 19.92, "magnetic_order": "none", "dimensions_of_bonding": 3, "is_polar": false, "nearest_neighbours_Å": {"P–S": 2.07, "Cu–S": 2.28, "Ag–S": 2.53}, "neighbours": {"Ag1": "4 S at 2.53 Å [AgS₄ tetrahedron, angles 105 to 118°]", "Ag2": "4 S at 2.60 Å [AgS₄ tetrahedron, angles 102 to 125°]", "Cu": "4 S at 2.28 Å [CuS₄ tetrahedron]", "P": "4 S at 2.07 Å", "S": "1 P at 2.07 Å, 1 Cu at 2.28 Å and 2 Ag at 2.53 and 2.60 Å"}, "shortest_distances_of_other_pairs_Å": {"Ag–Ag": 3.77, "Ag–Cu": 3.77}, "lowest_mixture_of_other_formulas": [{"formula": "Ag3PS4", "space_group": "Pmn2_1", "share_of_atoms": 0.5, "formation_energy_eV_per_atom": -0.266, "structure_is_from": "the Materials Project"}, {"formula": "AgCu2PS4", "space_group": "Pmn2_1", "share_of_atoms": 0.5, "formation_energy_eV_per_atom": -0.338, "structure_is_from": "the Materials Project"}], "energy_above_that_mixture_meV_per_atom": 7}, "notes_on_the_results": {"notes": ["Through its 4 S, each Ag shares corners with 4 Ag (Ag–S–Ag 95°), 4 Cu and 4 P. Through its 4 S, Cu shares corners with 8 Ag and 4 P. Through its 4 S, P shares corners with 8 Ag and 4 Cu.", "No moments survive from a start with parallel spins.", "The band gap is indirect, from a point near k = (0.6, 0.01, 0) to Γ. The least direct gap lies at Γ. Here k is in the reciprocal axes of the conventional cell."]}, "run_times": {"relaxation_and_ground_state": ["The learned potential PET-MAD, first guess at the structure, which DFT may not use (8 atoms): 11 s on 4 vCPUs (Intel Xeon).", "r²SCAN single point, 2 runs (8 atoms): 13 s (4×4×4 k-mesh, spin-polarised) and 19 s (245 k-points) on 4 vCPUs (Intel Xeon).", "r²SCAN relaxation (8 atoms, 4×4×4 k-mesh, 5 steps): 10 s on 4 vCPUs (Intel Xeon 6975P-C).", "r²SCAN single point with band energies, 3 runs (8 atoms, 4×4×4 k-mesh): from 6 s (bands at 15 k-points) to 17 s (bands at 81 k-points) on 4 vCPUs (AMD EPYC), summing to 34 s.", "Together these used 5.8 vCPU-minutes."]}}